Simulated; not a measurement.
{"subject": "Diffusion of one Ti adatom at an A step (with a square microfacet) of Zr(0001)", "series": ["Adatoms at an A step (with a square microfacet) of Zr(0001), in which the adatom changes", "Ti adatoms at an A step (with a square microfacet) of metals' close-packed faces, in which the substrate's metal changes"], "substrate": "The cell has Zr₁₀₈ and one adatom, in 9.55 × 22.64 Å at 90°, and is 26.0 Å high. It was cut from the hcp crystal (a = 3.185 Å in PBEsol, and r²SCAN+rVV10's c/a of 1.589), with close-packed rows along x, and its lowest 54 atoms are held. The slab is the vicinal (1 0 -1 8) face, whose straight steps have no kinks and lie only four or five rows apart. The clean slab was relaxed in each semilocal method, also from one random shake, which found nothing lower by over 0.02 eV. No other reconstruction was tried, whatever the real face does.", "method": {"PBEsol": "Plane-wave PAW in the DFT code, with a cutoff of 420 eV (the middle of a smooth one), 3 × 2 k-points shifted off Γ, Gaussian smearing of 0.15 eV extrapolated to zero, and a dipole correction. Spin is collinear, with a free moment. Each site and saddle is converged to 0.03 eV/Å on DFT's own forces, and each saddle's DFT curvature along its path is negative or nearly zero, unless a doubt says otherwise. Forces had an SCF tolerance of 1e-6 eV an atom, which is looser than the default. Each energy had the default, and the program's search for lower electronic states. In a magnetic slab that search keeps the order of the slab's moments.", "r²SCAN+rVV10": "Converged in the same way at its own lattice constant (+1.5%), with a cutoff of 450 eV. Its points began at PBEsol's, and it had no search of its own for other sites or paths.", "RPBE": "Converged in the same way at its own lattice constant (+2.4%), with a cutoff of 420 eV. Its points began at PBEsol's, and it had no search of its own for other sites or paths.", "search": "The learned potential PET-MAD-S v1.6.0 and then PET-OMAD-S v1.0.0, corrected to this case's 57 PBEsol points, proposed the structures. From 21 unlike places it found 5 sites and traced 3 paths between sites, and 3 exchanges with one surface atom, of which DFT followed the lowest if it came within about 0.6 eV of the hops. Every energy here is DFT's, but which sites a saddle joins, and the stability of each point in other directions, rest on that corrected potential.", "left_out": "The energies have no zero-point or thermal part, and no spin–orbit coupling. The cell is neutral, and the surface has no defects but those named."}, "known_errors": ["Against 5 measured barriers along steps, r²SCAN+rVV10's median error is 35% (0.27 eV), and against 10 measured Ehrlich–Schwoebel barriers it is 0.15 eV (120% of their mean size), with 0.68 eV the worst. PBEsol's are 39% and 136%, and RPBE's 30% and 98%. Always guessing the median measured value would err by 18% and 0.05 eV (44%), so both miss our marks. It was noticed afterwards that one measured descent probably counts from a trap at the step's brink. Counted so, r²SCAN+rVV10's median error falls to 0.10 eV (85%), which still misses. Real steps have kinks, at which descent can be easier. On flat faces, mostly of metals, r²SCAN+rVV10's barriers have a median error of 26% against 87 measurements, which misses our mark of 20%.", "Against 26 measured adsorption energies of metal atoms, nearly all on metals, r²SCAN+rVV10's median error is 26% (0.53 eV; always guessing the measured median gives 15%), and it binds too strongly in 21. That misses our mark of 10%.", "A harder search from other starts, begun on another potential, was made for 7 random cases of this sort (1 slower one had not ended, and may do worse). It changed none of 27 barriers by over 0.03 eV, and 1 more had a value in only one of the searches. Rearranged structures are only met by chance, and it met one over 0.1 eV below the usual search's lowest in none of those cases.", "In 4 random cases at steps, one more layer with a finer k-mesh and more vacuum changed barriers by a mean of 0.02 eV (4% of their mean size) and at most 0.05 eV, and adsorption energies by a mean of 0.01 eV (1% or less of their mean size) and at most 0.01 eV. It changed one case's Ehrlich–Schwoebel barriers by more, from +0.09 to -0.06 eV by a hop, and from -0.07 to -0.16 by exchange. Wider terraces weren't tried. "], "meanings": "An adsorption energy is from the clean slab and the free atom, and is negative where the atom binds. The terrace's hop runs along the step, between the first and second rows behind the edge's own. A barrier for descending counts from the lowest site at the brink, or from the terrace's if the brink has none. An Ehrlich–Schwoebel barrier is the descent's saddle less that of the terrace's hop. In an exchange the adatom takes the place of an atom of the edge, and pushes it out to the step's foot. Exchange on the terrace and along the foot isn't covered, though on some (100) faces it is the terrace's easier move.", "doubts": ["Some of these results are doubtful; see the notes after them."], "energies_eV": {"barrier for hopping along the step's foot": {"PBEsol": 0.401, "r²SCAN+rVV10": 0.452, "RPBE": 0.385}, "barrier for descending by exchange": {"PBEsol": 0.318, "r²SCAN+rVV10": 0.466, "RPBE": 0.383}, "adsorption energy at the step's foot": {"PBEsol": -5.238, "r²SCAN+rVV10": -4.424, "RPBE": -4.297}}, "not_found": ["PBEsol has no barrier for hopping on the terrace, as its search found no stable site or no path for that."], "agreement_between_methods": ["The barrier for hopping along the step's foot spans 0.067 eV among these 3 methods, or 16% of their mean size.", "The adsorption energy at the step's foot spans 0.941 eV among these 3 methods, or 20% of their mean size.", "Of descent by a hop and descent by exchange, descent by exchange is lower in PBEsol, r²SCAN+rVV10 and RPBE.", "They agree on the sign of each energy that more than one of them gives."], "rates_per_second": {"about": "At 25, 100, 250 and 400 °C, for crossing one copy of that saddle from the site that its barrier counts from, by transition-state theory with no tunnelling or recrossing. Every method takes PBEsol's prefactors, which treat the adatom alone, on a held slab, as a quantum harmonic oscillator. The prefactors haven't been checked against measurements, and an error of 0.1 eV in a barrier changes a rate 49-fold at 25 °C and 5.6-fold at 400 °C.", "hopping along the step's foot": {"prefactor": "4.3e12, 4.3e12, 4.3e12, 4.3e12 (from vibrations of 3.5, 3.5 and 5.3 THz at the site, and 2.9 and 5.2 THz across the saddle)", "PBEsol": "7.2e5, 1.7e7, 5.9e8, 4.3e9", "r²SCAN+rVV10": "9.9e4, 3.4e6, 1.9e8, 1.8e9", "RPBE": "1.3e6, 2.7e7, 8.4e8, 5.6e9", "fastest_over_slowest": "14, 8, 4.4, 3.2"}, "descending by a hop": {"prefactor": "8.3e11, 8.3e11, 8.3e11, 8.4e11 (from vibrations of 1.7, 2.4 and 5.9 THz at the site, and 5.2 and 5.6 THz across the saddle)", "PBEsol": "9.6e5, 1.5e7, 3.5e8, 2.0e9", "r²SCAN+rVV10": "5.8e-2, 2.6e1, 2.7e4, 1.3e6", "RPBE": "4.7e2, 3.4e4, 4.5e6, 6.7e7", "fastest_over_slowest": "1.7e7, 5.8e5, 1.3e4, 1.6e3"}, "descending by exchange": {"prefactor": "4.3e12, 4.3e12, 4.3e12, 4.3e12 (assumed to be that for hopping along the step's foot, so these rates may be tenfold off or more)", "PBEsol": "1.8e7, 2.2e8, 3.7e9, 1.8e10", "r²SCAN+rVV10": "5.8e4, 2.2e6, 1.4e8, 1.4e9", "RPBE": "1.5e6, 2.9e7, 8.8e8, 5.8e9", "fastest_over_slowest": "3.2e2, 1.0e2, 27, 13"}}, "sites_and_saddles_in_PBEsol": {"site at the brink": {"nearest_neighbours_A": "1 Zr at 2.44, 1 Zr at 2.89", "distance_beyond_the_edge's_row_A": -1.95, "height_over_the_edge's_row_A": 1.89, "most_displaced_atom_of_the_slab": "Zr, by 0.49 Å", "adatom's_Hirshfeld_moment_muB": 1.16, "cell's_moment_muB": 1.75, "change_in_the_work_function_eV": -0.14, "atoms_around_the_adatom_A": "Ti 0.00 0.00 0.00; Zr -0.39 -0.19 -2.40; Zr 1.15 2.29 -1.34; Zr -1.79 2.24 -1.28; Zr 2.68 -0.26 -1.80; Zr -3.45 -0.28 -1.79; Zr 1.21 -2.92 -2.43"}, "saddle of the descent by a hop": {"nearest_neighbours_A": "1 Zr at 2.59, 1 Zr at 2.69, 2 Zr at 2.79, 1 Zr at 3.05", "distance_beyond_the_edge's_row_A": 1.59, "height_over_the_edge's_row_A": -0.36, "most_displaced_atom_of_the_slab": "Zr, by 2.49 Å, with its neighbours 1 Ti at 2.59, 1 Zr at 2.79, 1 Zr at 2.84, 1 Zr at 2.98 Å", "adatom's_Hirshfeld_moment_muB": 0.0, "change_in_the_work_function_eV": -0.06, "adatom's_rough_share_of_the_motion_along_the_path": 0.57, "atoms_around_the_adatom_A": "Ti 0.00 0.00 0.00; Zr 2.53 0.46 0.30; Zr 1.21 1.11 -2.13; Zr -2.22 -1.69 -0.06; Zr -1.97 0.78 -1.82; Zr -0.45 -1.77 -2.44; Zr -0.46 3.45 -1.19; Zr 2.56 -1.71 -2.14; Zr -0.30 -4.11 -0.53"}, "saddle of the descent by exchange": {"nearest_neighbours_A": "1 Zr at 2.66, 1 Zr at 2.74, 1 Zr at 2.80, 1 Zr at 3.00", "distance_beyond_the_edge's_row_A": -0.82, "height_over_the_edge's_row_A": 1.42, "most_displaced_atom_of_the_slab": "Zr, by 1.15 Å, with its neighbours 1 Ti at 2.66, 1 Zr at 2.72, 1 Zr at 3.04, 1 Zr at 3.06, 1 Zr at 3.10 Å", "adatom's_Hirshfeld_moment_muB": 1.43, "cell's_moment_muB": 2.37, "change_in_the_work_function_eV": -0.12, "adatom's_rough_share_of_the_motion_along_the_path": 0.37, "atoms_around_the_adatom_A": "Ti 0.00 0.00 0.00; Zr -0.82 2.19 -1.27; Zr 1.28 -1.57 -1.85; Zr -1.79 -1.20 -1.79; Zr 2.59 1.10 -1.03; Zr 0.91 0.89 -3.48; Zr -3.67 1.07 -1.13"}, "site at the step's foot": {"nearest_neighbours_A": "2 Zr at 2.75, 1 Zr at 2.94, 1 Zr at 2.95, 1 Zr at 3.02", "distance_beyond_the_edge's_row_A": 2.63, "height_over_the_edge's_row_A": -0.26, "most_displaced_atom_of_the_slab": "Zr, by 0.17 Å", "adatom's_Hirshfeld_moment_muB": 0.86, "cell's_moment_muB": 1.06, "change_in_the_work_function_eV": -0.03, "atoms_around_the_adatom_A": "Ti 0.00 0.00 0.00; Zr -1.65 -0.08 -2.20; Zr 1.65 -0.08 -2.20; Zr -1.59 -2.46 -0.31; Zr 1.59 -2.46 -0.31; Zr 0.00 2.52 -1.67; Zr 0.00 -2.74 -2.82"}, "saddle along the step's foot": {"nearest_neighbours_A": "1 Zr at 2.56, 2 Zr at 2.99", "distance_beyond_the_edge's_row_A": 3.28, "height_over_the_edge's_row_A": -0.37, "most_displaced_atom_of_the_slab": "Zr, by 0.26 Å", "adatom's_Hirshfeld_moment_muB": 1.3, "cell's_moment_muB": 2.01, "change_in_the_work_function_eV": -0.06, "adatom's_rough_share_of_the_motion_along_the_path": 0.88, "atoms_around_the_adatom_A": "Ti 0.00 0.00 0.00; Zr 0.00 -0.78 -2.44; Zr -1.55 1.93 -1.67; Zr 1.55 1.93 -1.67; Zr 0.00 -3.05 -0.50; Zr 3.07 -0.79 -2.07; Zr -3.07 -0.79 -2.07"}}, "clean_surface": {"work_function_eV": {"PBEsol": 3.89, "r²SCAN+rVV10": 3.81, "RPBE": 3.64}, "largest_Hirshfeld_moment_of_an_atom_muB": {"PBEsol": 0.0, "r²SCAN+rVV10": 1.02, "RPBE": 0.37}}, "free_atom": {"moment_muB": {"PBEsol": 4.0, "r²SCAN+rVV10": 4.0, "RPBE": 3.7}, "note": "Each is that method's lowest state, while the real atom has 2 unpaired electrons (by ASE's table)."}, "notes_on_the_results": {"doubts": ["For the saddle along the step's foot, the program warned in RPBE that it couldn't confirm the electronic state as the lowest.", "The methods give the adatom unlike spins at its lowest site, with 0.9 μB in PBEsol, 2.0 μB in r²SCAN+rVV10 and 1.4 μB in RPBE.", "The clean slab is magnetic in r²SCAN+rVV10 (up to 1.02 μB on an atom) and RPBE (up to 0.37 μB on an atom), but not in PBEsol. That magnetism may be an error of the functional, which its values then carry."]}, "run_times": ["r²SCAN+rVV10 relaxation of a bulk metal in the DFT code (2 atoms): 15 s on 8 vCPUs (AMD EPYC).", "r²SCAN+rVV10 relaxation of a clean slab (108 atoms): 445 s on one H100.", "PBEsol relaxation of a bulk metal in the DFT code (2 atoms): 10 s on 8 vCPUs (AMD EPYC).", "PBEsol relaxation of a clean slab, 2 runs (108 atoms): 20 to 35 s each on one H100.", "search for sites and paths on the learned potential PET-MAD-S v1.6.0 (109 atoms): 506 s on 8 vCPUs (Intel Xeon).", "PBEsol single points that steer the search in the DFT code, 16 runs (109 atoms): 20 to 32 s each on one H100.", "search for sites and paths on the learned potential PET-OMAD-S v1.0.0, corrected to the DFT points so far, 4 runs (109 atoms): 205 to 715 s each on 8 vCPUs (AMD EPYC, Intel Xeon).", "PBEsol points that settle a minimum, and its search for lower states, in the DFT code, 3 runs (109 atoms): 41 to 43 s each on one H100.", "PBEsol points that settle a saddle, and its search for lower states, in the DFT code, 4 runs (109 atoms): 59 to 127 s each on one H100.", "PBEsol single point of a clean slab, with the search for lower states, in the DFT code (108 atoms): 33 s on one H100.", "PBEsol states of a free atom in the DFT code (1 atoms): 24 s on 8 vCPUs (AMD EPYC).", "PBEsol single points for the adatom's vibrations in the DFT code, 4 runs (109 atoms): 30 to 76 s each on one H100.", "r²SCAN+rVV10 single point of a clean slab, with the search for lower states, in the DFT code (108 atoms): 83 s on one H100.", "r²SCAN+rVV10 states of a free atom in the DFT code (1 atoms): 146 s on 8 vCPUs (AMD EPYC).", "r²SCAN+rVV10 points that settle a minimum, and its search for lower states, in the DFT code, 2 runs (109 atoms): 153 to 191 s each on one H100.", "r²SCAN+rVV10 points that settle a saddle, and its search for lower states, in the DFT code, 3 runs (109 atoms): 140 to 164 s each on one H100.", "RPBE relaxation of a bulk metal in the DFT code (2 atoms): 9 s on 8 vCPUs (AMD EPYC).", "RPBE relaxation of a clean slab, 2 runs (108 atoms): 68 to 99 s each on one H100.", "RPBE single point of a clean slab, with the search for lower states, in the DFT code (108 atoms): 57 s on one H100.", "RPBE states of a free atom in the DFT code (1 atoms): 65 s on 8 vCPUs (AMD EPYC).", "RPBE points that settle a minimum, and its search for lower states, in the DFT code, 2 runs (109 atoms): 103 to 120 s each on one H100.", "RPBE points that settle a saddle, and its search for lower states, in the DFT code, 3 runs (109 atoms): 112 to 158 s each on one H100."]}